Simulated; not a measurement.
{"formula": "Na2UB2O7", "space_group": "C2/c", "property": "electric field gradients and quadrupole couplings", "method": {"name": "r²SCAN", "program": "dft", "known_error": "In our tests on 74 crystals, 83 quadrupole couplings of various elements lay typically 10% from the measured ones, and within 25% four times in five, though small ones can be far off."}, "notes": ["The gradients are for atoms at rest. Vzz is the tensor's principal value of largest size. A coupling is the size of eQVzz/h, for the isotope's tabulated quadrupole moment Q (Stone, IAEA, INDC(NDS)-0833, 2021). A site's number counts its element's sites in the structure's order. The gradients are calculated with harder PAW data than usual, which can change the gradients at elements other than U by about a tenth.", "Spin–orbit coupling is left out, which can move the gradients at and beside U. In our tests it moved some heavy elements' by next to nothing, and Bi's in Bi₂Se₃ by over half.", "The remaining notes are on the crystal's structure and ground state.", "Where empty 5f levels set the gap, that in r²SCAN can be far narrower than a hybrid functional's, and we haven't tested it against measurement.", "With spin–orbit coupling a gap in r²SCAN is usually too narrow, so it needn't be nearer the real one than the gap without."], "caution": "Some of these results are doubtful; see the notes after them.", "structure": {"cell": {"a": 11.518, "b": 5.017, "c": 10.866, "beta": 108.45}, "sites": [["Na", "8f", 0.0987, 0.253, 0.6682], ["U", "4c", 0.25, 0.25, 0], ["B", "8f", 0.0713, 0.2476, 0.3653], ["O", "4e", 0, 0.122, 0.25], ["O", "8f", 0.0912, 0.486, 0.87], ["O", "8f", 0.118, 0.0866, 0.4707], ["O", "8f", 0.2159, 0.3555, 0.1472]], "relaxed_in": "r²SCAN", "starting_structure": "a guess, made by putting other elements into another crystal's structure, and relaxing or resizing it with learned potentials"}, "values": {"sites": {"Na": {"Vzz_1e21_V_per_m2": -0.62, "asymmetry": 0.5, "isotope": "23Na", "quadrupole_coupling_size_MHz": 1.57, "highest_NQR_line_MHz": 0.815}, "U": {"Vzz_1e21_V_per_m2": 82.6, "asymmetry": 0.4, "Vzz_axis": "towards a neighbouring O"}, "B": {"Vzz_1e21_V_per_m2": 3.08, "asymmetry": 0.29, "isotope": "11B", "quadrupole_coupling_size_MHz": 3.02, "highest_NQR_line_MHz": 1.53}, "O1": {"Vzz_1e21_V_per_m2": 8.36, "asymmetry": 0.31, "isotope": "17O", "quadrupole_coupling_size_MHz": 5.17, "highest_NQR_line_MHz": 1.52}, "O2": {"Vzz_1e21_V_per_m2": -6.06, "asymmetry": 0.76, "isotope": "17O", "quadrupole_coupling_size_MHz": 3.75, "highest_NQR_line_MHz": 1.03}, "O3": {"Vzz_1e21_V_per_m2": 4.97, "asymmetry": 0.85, "isotope": "17O", "quadrupole_coupling_size_MHz": 3.07, "highest_NQR_line_MHz": 0.834}, "O4": {"Vzz_1e21_V_per_m2": 1.25, "asymmetry": 0.05, "isotope": "17O", "quadrupole_coupling_size_MHz": 0.774, "highest_NQR_line_MHz": 0.232}}}, "ground_state": {"method": "r²SCAN", "program": "dft", "energy_above_hull_meV_per_atom": 0, "magnetic_order": "none"}, "notes_on_the_results": {"notes": ["Where the asymmetry is near 1, Vzz's sign and axis say little."]}, "run_times": {"this_property": ["r²SCAN single point with electric field gradients (24 atoms, 128 k-points, 800 eV cutoff): 21 s on 16 vCPUs (AMD EPYC)."]}}